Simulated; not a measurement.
{"formula": "AgBi2Se3Cl", "space_group": "P2_1/m", "property": "refractive index and optical absorption", "method": {"name": "r²SCAN with spin–orbit coupling, by independent particles, with the shift that would give HSE06's gap without the coupling, and without excitons, local fields or phonons", "program": "dft", "known_error": "In our tests it missed 15 measured gaps of compounds of Tl, Pb or Bi by 0.4 eV on average, mostly too low, and eight refractive indices were 4% too high."}, "notes": ["Each transition is smeared by 0.1 eV, which limits how well an onset is placed.", "The remaining notes are on the crystal's structure and ground state.", "r²SCAN+rVV10 puts Cu's and Ag's filled d levels too high, so such a compound's gap is typically 0.6 to 1.1 eV too narrow, and can close.", "With spin–orbit coupling a gap in r²SCAN+rVV10 is usually too narrow, so it needn't be nearer the real one than the gap without."], "values": {"refractive_index_at_long_wavelengths": 3.85, "electronic_permittivity": 14.8, "refractive_index_at_589_nm": 4.78, "refractive_index_at_589_nm_by_polarisation": {"at 37° from c": 4.34, "along b": 4.57, "at 23° from a": 5.39}, "birefringence_at_long_wavelengths": 0.742, "birefringence_at_589_nm": 1.054, "abbe_number": null, "onset_of_direct_absorption_at_1_per_μm_eV": 1.11, "onset_above_band_gap_eV": 0.24, "onset_of_direct_absorption_at_10_per_μm_eV": 1.52, "direct_absorption_at_589_nm_per_μm": 34, "efficiency_of_an_ideal_solar_cell_0.5_μm_thick_by_direct_absorption_percent": 23.0}, "structure": {"cell": {"a": 8.025, "b": 4.105, "c": 11.145, "beta": 104.13}, "sites": [["Ag", "2e", 0.0488, 0.25, 0.4136], ["Bi", "2e", 0.1912, 0.25, 0.9329], ["Bi", "2e", 0.5334, 0.25, 0.3425], ["Se", "2e", 0.0458, 0.25, 0.151], ["Se", "2e", 0.2024, 0.25, 0.6649], ["Se", "2e", 0.69, 0.25, 0.5884], ["Cl", "2e", 0.5948, 0.25, 0.9021]], "relaxed_in": "r²SCAN+rVV10", "starting_structure": "a measured one from the Crystallography Open Database"}, "ground_state": {"method": "r²SCAN+rVV10", "program": "dft", "energy_above_hull_meV_per_atom": 0, "magnetic_order": "none"}, "notes_on_the_results": {"notes": ["Every transition is moved up by 0.34 eV, which without the coupling would make the least direct gap 1.65 eV, as in HSE06. The coupling narrows r²SCAN's least direct gap by 0.56 eV, to 0.75 eV, which the shift makes 1.09 eV. It narrows r²SCAN's band gap by 0.23 eV, and the same change turns the 1.10 eV in HSE06 into 0.87 eV.", "Some polarisation reaches 1 per μm at 1.09 eV, and at 1.26 eV all of them do, a spread of 0.17 eV. The first polarisation lies at 20° from c and the last at 33° from a, 88° apart.", "Up to 8 eV, the mean ε₂, smoothed, has a peak of 19 at 2.3 eV.", "Light of 589 nm lies above the direct gap, so the index there is the real part of a complex one, which we haven't tested and which can change fast with the wavelength. The mean index doesn't rise from 656 nm to 486, where it is 4.50 and 3.70, so it has no Abbe number.", "Sunlight (AM1.5G) offers 52.1 mA/cm² above the band gap of 0.87 eV, of which a film 500 nm thick on a mirror, with no reflection at its front, absorbs 42.9 by direct transitions. With only the radiative loss of a perfect absorber with that gap, a film's efficiency would be 23.0%.", "Without the coupling, by the same functional and shift, absorption would reach 1 per μm at 1.69 eV, which is 0.59 eV above its band gap of 1.10 eV; the spread between polarisations would be 0.14 eV; at 589 nm the absorption would be 18 per μm and the index 4.66; a film's efficiency would be 16.6%."]}, "run_times": {"this_property": ["r²SCAN single point (14 atoms, 30 k-points): 15 s on 4 vCPUs (AMD EPYC).", "r²SCAN single point (14 atoms, 120 k-points): 10 s on 16 vCPUs (AMD EPYC).", "r²SCAN single point with band energies, 2 runs (14 atoms, 70 k-points): 16 s (bands at 79 k-points) and 20 s (bands at 134 k-points) on 16 vCPUs (AMD EPYC).", "r²SCAN single point with band energies, 3 runs (14 atoms, 70 k-points): from 20 s (bands at 5 k-points) to 22 s (bands at 10 k-points) on 4 vCPUs (AMD EPYC), summing to 63 s.", "HSE06 single point with band energies (14 atoms, 48 k-points, bands at 8 k-points): 66 s on 16 vCPUs (AMD EPYC).", "HSE06 single point (14 atoms, 48 k-points): 4.0 min on 16 vCPUs (AMD EPYC).", "r²SCAN+SOC single point with band energies (14 atoms, 48 k-points, with a search for the band edges over many further k-points): 32 s on 16 vCPUs (AMD EPYC).", "r²SCAN+SOC single point with independent-particle optics (14 atoms, 80 k-points, 640-point k-mesh for the optics, 130 empty bands): 2.0 h on 16 vCPUs (AMD EPYC).", "r²SCAN single point with independent-particle optics (14 atoms, 80 k-points, 640-point k-mesh for the optics, 65 empty bands): 2.6 min on 16 vCPUs (AMD EPYC).", "r²SCAN single point with independent-particle optics (14 atoms, 100 k-points, 65 empty bands): 26 min on 4 vCPUs (AMD EPYC).", "Together these used 36 vCPU-hours."]}}